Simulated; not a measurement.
{"formula": "KY2Ti2O5S2", "space_group": "P4/mmm", "property": "electric field gradients and quadrupole couplings", "method": {"name": "r²SCAN", "program": "dft", "known_error": "In our tests on 74 crystals, none a known magnet or with a U, 83 quadrupole couplings lay typically 10% from the measured ones, but small ones can be far off, and in four salts with nearly degenerate d orbitals Fe's Mössbauer splittings were mostly 1.6 to 3 times too large."}, "notes": ["The gradients are those of the magnetic state, whose order, uneven filling of the orbitals or slight distortion can give a site a gradient or an asymmetry that the structure's symmetry forbids.", "The remaining notes are on the crystal's structure and ground state.", "Without a U, r²SCAN can turn an insulating oxide or halide with moments into a metal.", "r²SCAN can give a metal moments that are too large, or that the real one lacks, and can choose the wrong order."], "caution": "Some of these results are doubtful; see the notes after them.", "values": {"sites": null}, "structure": {"cell": {"a": 3.704, "c": 14.878}, "sites": [["K", "1a", 0, 0, 0], ["Y", "2g", 0, 0, 0.242], ["Ti", "2h", 0.5, 0.5, 0.3787], ["O", "1d", 0.5, 0.5, 0.5], ["O", "4i", 0, 0.5, 0.3329], ["S", "2h", 0.5, 0.5, 0.1497]], "relaxed_in": "r²SCAN", "starting_structure": "a measured one from the Crystallography Open Database"}, "ground_state": {"method": "r²SCAN", "program": "dft", "energy_above_hull_meV_per_atom": 47, "magnetic_order": "ferromagnetic", "kind_of_order_is_decided_in_this_method": false}, "notes_on_the_results": {"notes": ["The gradients are for atoms at rest. Vzz is the tensor's principal value of largest size, in 10²¹ V/m², and η its asymmetry. C_Q is the size of eQVzz/h, for ⁴⁹Ti, which has spin 7/2 and Q = +247 mb (Stone, IAEA, INDC(NDS)-0833, 2021). A site's number counts its element's sites in the structure's order. None is given as a value, since a gradient at Ti didn't settle.", "The gradient at Ti didn't settle, since its Vzz of about +0.16 changes by 0.05 on a coarser mesh of k-points.", "Vzz at other sites: K −0.08, Y +4.24, O1 +0.73, O2 +2.14 (with η = 0.97, so of unsure sign), S −0.31.", "At another element's site that isn't called unsure, a coarser mesh of k-points may change the gradient by up to a quarter, or by 0.04 × 10²¹ V/m² where it is small.", "The remaining notes are on the crystal's structure and ground state.", "The magnetic order is undecided, since the lowest states are too close to rank with confidence.", "The Ti ions lie on a symmetry axis and, by a rough count from the net moment, may have their d level partly filled, and no run started from a Jahn–Teller distortion that alternates from ion to ion. So r²SCAN could have missed a gap that needs such a distortion, or an order of the orbitals or charges.", "The ground state's Fermi level lies about 0.5 eV above a gap of about 2.2 eV, with 1 electron between them for every 12 atoms."]}, "run_times": {"this_property": ["r²SCAN single point with electric field gradients, 2 runs (12 atoms, spin-polarised): 23 s (484 k-points) and 27 s (864 k-points) on 16 vCPUs (AMD EPYC)."]}}